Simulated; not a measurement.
{"formula": "MgHfZr", "space_group": "P4/nmm", "property": "Bader charges", "method": {"name": "r²SCAN, with Bader's analysis of the density", "program": "our DFT code", "known_error": "In our tests on over 100 crystals, our DFT code's and VASP's mean charges of an element differed by 0.01 e in the median, and by about 0.3 e at most, in perchlorates, where our DFT code's match a calculation with all the electrons."}, "notes": ["A Bader charge is not an oxidation state: in a salt it's usually smaller, and in an alloy it also counts how the atoms share the space.", "Our own script averages the atoms' charges, and gives any maximum of the density on a bond between two like atoms of a non-metal or metalloid to those atoms.", "Electrons between the atoms, as in an electride, count as an atom's unless the density has a maximum there.", "The values leave out spin–orbit coupling."], "values": {"mean_charges_e": {"Mg": 0.57, "Hf": 0.04, "Zr": -0.58}, "mean_basin_volumes_Å3": {"Mg": 15.7, "Hf": 22.3, "Zr": 29.7}, "electrons_outside_the_atoms_per_formula_unit": 0.03}, "structure": {"origin_choice": 2, "cell": {"a": 3.171, "c": 13.486}, "sites": [["Mg", "2c", 0.25, 0.25, 0.0808], ["Hf", "2c", 0.25, 0.25, 0.4184], ["Zr", "2c", 0.25, 0.25, 0.7472]], "relaxed_in": "r²SCAN", "starting_structure": "a calculated one from the Alexandria database"}, "ground_state": {"method": "r²SCAN", "program": "our DFT code", "energy_above_hull_meV_per_atom": 22, "magnetic_order": "none"}, "notes_on_the_results": {"notes": ["The density has maxima away from the nuclei, whose 0.03 electrons per formula unit belong to no atom."]}, "run_times": {"this_property": ["Our DFT code, r²SCAN single point with Bader charges (6 atoms, 676 k-points): 37 s on 4 vCPUs (AMD EPYC)."]}}